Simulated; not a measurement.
{"formula": "Rb2Cu2GeCl6", "space_group": "C2/m", "property": "Bader charges", "method": {"name": "r²SCAN+rVV10, with Bader's analysis of the density", "program": "our DFT code", "known_error": "In our tests on over 100 crystals, our DFT code's and VASP's mean charges of an element differed by 0.01 e in the median, and by about 0.3 e at most, in perchlorates, where our DFT code's match a calculation with all the electrons."}, "notes": ["A Bader charge is not an oxidation state: in a salt it's usually smaller, and in an alloy it also counts how the atoms share the space.", "Our own script averages the atoms' charges, and gives any maximum of the density on a bond between two like atoms of a non-metal or metalloid to those atoms.", "The remaining notes are on the crystal's structure and ground state.", "r²SCAN binds monovalent Cu in halides too weakly against divalent Cu and the metal, by 0.3 to 0.5 eV for each Cu atom in our tests against measurement. So it makes the real CuCl, CuBr and CuI unstable, and halides with less Cu too stable.", "r²SCAN+rVV10 puts Cu's and Ag's filled d levels too high, so such a compound's gap is typically 1 to 2 eV too narrow, and can close."], "structure": {"cell": {"a": 12.587, "b": 7.277, "c": 7.361, "beta": 120.84}, "sites": [["Rb", "4i", 0.2328, 0, 0.7129], ["Cu", "4i", 0.446, 0, 0.2969], ["Ge", "2a", 0, 0, 0], ["Cl", "4i", 0.2433, 0, 0.1708], ["Cl", "8j", 0.0416, 0.2449, 0.295]], "relaxed_in": "r²SCAN+rVV10", "starting_structure": "a calculated one from the Alexandria database"}, "values": {"mean_charges_e": {"Rb": 0.88, "Cu": 0.59, "Ge": 1.17, "Cl": -0.69}, "mean_basin_volumes_Å3": {"Rb": 28.8, "Cu": 15.1, "Ge": 16.3, "Cl": 30.9}}, "ground_state": {"method": "r²SCAN+rVV10", "program": "our DFT code", "energy_above_hull_meV_per_atom": 88, "magnetic_order": "none"}, "run_times": {"this_property": ["Our DFT code, r²SCAN+rVV10 single point with Bader charges (11 atoms, 5×5×5 k-mesh): 12 s on 16 vCPUs (Intel Xeon)."]}}